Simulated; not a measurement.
{"formula": "Ti3TaO8", "space_group": "P2", "property": "Bader charges", "method": {"name": "r²SCAN+U (U = 1.4 eV on Ti), with Bader's analysis of the density", "program": "our DFT code", "known_error": "In our tests on over 100 crystals, our DFT code's and VASP's mean charges of an element differed by 0.01 e in the median, and by about 0.3 e at most, in perchlorates, where our DFT code's match a calculation with all the electrons."}, "notes": ["Sites are numbered by element in the order of the structure's list, and are given only where an element's atoms differ by 0.05 e or more.", "A Bader charge is not an oxidation state: in a salt it's usually smaller, and in an alloy it also counts how the atoms share the space.", "Our own script averages the atoms' charges, and gives any maximum of the density on a bond between two like atoms of a non-metal or metalloid to those atoms.", "The values leave out spin–orbit coupling.", "The remaining notes are on the crystal's structure and ground state.", "r²SCAN+U can choose the wrong magnetic order, or give one to a crystal that really has none.", "A U can give moments to a compound with one d electron that really has none, as it does the metal SrVO₃, and VO₂, whose ions really pair."], "caution": "The crystal's structure or ground state is in some doubt; see the notes after the results.", "values": {"mean_charges_e": {"Ti": 2.32, "Ta": 3.02, "O": -1.25}, "charges_of_unlike_sites_e": {"Ti1": 2.13, "Ti2": 2.42, "Ti3": 2.41}, "mean_basin_volumes_Å3": {"Ti": 7.3, "Ta": 9.0, "O": 12.3}}, "structure": {"cell": {"a": 4.623, "b": 5.563, "c": 5.018, "beta": 89.86}, "sites": [["Ti", "1a", 0, 0, 0], ["Ti", "1b", 0, 0.6707, 0.5], ["Ti", "1c", 0.5, 0.5157, 0], ["Ta", "1d", 0.5, 0.1718, 0.5], ["O", "2e", 0.228, 0.9576, 0.653], ["O", "2e", 0.2316, 0.7202, 0.1723], ["O", "2e", 0.2813, 0.2303, 0.172], ["O", "2e", 0.2695, 0.4651, 0.6709]], "relaxed_in": "r²SCAN+U (U = 1.4 eV on Ti)", "starting_structure": "a guess, made by putting other elements into another crystal's structure, and relaxing or resizing it with learned potentials"}, "ground_state": {"method": "r²SCAN+U", "program": "our DFT code", "energy_above_hull_meV_per_atom": 13, "magnetic_order": "ferromagnetic", "kind_of_order_is_decided_in_this_method": false}, "notes_on_the_results": {"notes": ["The remaining notes are on the crystal's structure and ground state.", "The magnetic order is undecided, since the lowest states are too close to rank with confidence.", "The gap depends on the order: in r²SCAN+U and on the same k-points, another state, with opposed spins and no net moment, has a gap that is 0.08 eV wider."]}, "run_times": {"this_property": ["Our DFT code, r²SCAN+U single point with Bader charges (12 atoms, 320 k-points, spin-polarised): 22 s on 16 vCPUs (AMD EPYC)."]}}